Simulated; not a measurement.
{"material": "amorphous SiO₂/largely crystalline HfO₂ with an oxide layer of 50% Al and 50% Mg, at 3.6×10¹⁴ cations/cm²", "family": "thinner and thicker dipole layers between amorphous silica and largely crystalline hafnia", "design": {"dopant": "Mg", "codopant": "Al", "share": 50, "cations": 4}, "added_cations_1e14_per_cm2": {"Al": 1.81, "Mg": 1.81}, "method": "Learned potentials made this structure. NEP89 quenched the two films, and PET-MAD relaxed them, and then, with every mass set to 25 u, melted the middle of the stack at 5000 K, held it at 3200 K for 4.5 ps, cooled it to 1400 K in 9 ps and then to 100 K, and relaxed it. r²SCAN at 500 eV (PAW, Γ point, dipole correction) then relaxed it for up to 12 steps, towards 0.12 eV/Å. Atoms tagged 0 stayed where the potentials put them, and those tagged 2 moved as one body. The undoped stacks' and crystalline oxides' values were calculated beforehand in the DFT code, with the same PAW files. A threshold shift is the vacuum step of a blank, which is the same stack with a layer of HfO₂, less this stack's. The blank's layer has as many cations as this one. What HSE06 adds to the blank is taken from a blank with eight. No cell was tested for whether bonds still join the silica to the hafnia.", "check_against_measurements": "At this dose the method failed its check. With La, Al and Y, mean shifts from the blank were 0.165 V off, where predicting no shift gives 0.166, though the three came out in the measured order. From the stack with no layer, which wasn't the check's zero, they were 0.05 V off. The measured values were interpolated or scaled from other doses, and the other elements and quantities are unchecked at this one. Measured with Al alone, in other stacks: +40 mV for each 10¹⁴/cm² (Suarez-Segovia et al., IEEE Electron Device Letters), and +0.12 V for 0.56 nm of its oxide (Zheng et al., IEEE Transactions on Electron Devices, 2022). Measured with Mg alone, in other stacks: −0.2 V (Ritzenthaler et al., ICICDT 2015) and −0.5 V (Sato et al., VLSI Symposium 2008), both at unknown doses.", "limits": "There is no silicon channel, gate metal or fixed charge, and the layer was put at the interface by hand. The potentials have no explicit long-range electrostatics. PET-MAD's energies favour large dipoles more than r²SCAN's do, so it probably exaggerates differences between layers. The slab's free faces can set its gap. The melt's height is fixed by an assumed volume for each oxide, which the added thickness mostly repeats.", "note": "This is one small glass. Its step scatters from glass to glass by 0.6 to 1.2 V, depending on the layer, so only the mean of many is a prediction. A state's shares are as the DFT code divides it among the atoms, and another division would give other shares.", "zero_of_the_shifts": "The blank only adds HfO₂ to HfO₂, which should shift nothing, yet its vacuum step lies 0.21 ± 0.05 V from that of the stack with no layer, for an unknown cause. So the zero of these shifts is unsure by about that much, and those from the blank were mostly more negative than the measured ones. This layer's mean shift is negative from the blank and positive from the stack with no layer, so the calculation doesn't show which way it moves a threshold.", "threshold_shift_of_all_cells_V": {"mean": -0.054, "standard_error": 0.075, "cells": 126, "mean_from_the_stack_with_no_layer": 0.156}, "r2SCAN": {"vacuum_step_hafnia_less_silica_eV": -3.194, "slab_gap_eV": 3.188, "highest_filled_state_shares": {"Si": 0.03, "O": 0.96, "Hf": 0.0, "Al": 0.01, "Mg": 0.0}, "lowest_empty_state_shares": {"Si": 0.0, "O": 0.4, "Hf": 0.6, "Al": 0.0, "Mg": 0.0}, "threshold_shift_V": 1.663, "largest_force_left_eV_per_angstrom": 0.067, "dopants": {"Al": {"effective_coordination_number": 3.85, "oxygen_bond_angstrom": 1.76, "share_of_its_oxygens_on_Si": 0.62, "share_of_its_oxygens_on_Hf": 0.5}, "Mg": {"effective_coordination_number": 4.05, "oxygen_bond_angstrom": 2.03, "share_of_its_oxygens_on_Si": 0.78, "share_of_its_oxygens_on_Hf": 0.56}}, "Si_O_Si_bridges": 41, "oxygens_on_one_Si": 14, "O_O_bonds": 0}, "structure_from_the_learned_potentials": {"cell_angstrom": [10.5, 10.5, 27.0], "elements": "Si O O Si O O O O O O O O O O Si O O O O Si O Si O Si O O O Si O O Si O Si Si O O O O O Si O O Si Si Si Si Si O O O O O O Si Si O O O Si Si Si Si O O O O O O Si Si O O O O Hf O O Hf Hf O O Hf O O O O O Hf Hf O O Hf Hf O O Hf O O O O O Hf O O O Hf Hf Hf O O Hf O O O Hf O O O O O O O O Hf O Hf Hf Hf Hf O O O O O O O O Hf Hf Hf Hf O O O Al O Mg Al O O O O Mg", "tags": "100111110011010010000000101011011001100100010100000110010011110011111001221221222221111112221121211121212221121212221122112211212111221212221111111111111", "positions_angstrom": [[5.449, 5.338, 9.696], [6.033, 1.217, 6.128], [3.886, 8.082, 8.444], [3.384, 5.047, 11.71], [2.186, 1.627, 13.716], [10.196, 7.274, 11.875], [0.052, 0.758, 9.087], [6.679, 4.385, 10.094], [4.447, 2.524, 7.855], [1.002, 2.716, 5.092], [3.187, 3.678, 12.562], [7.284, 1.939, 10.587], [8.086, 0.843, 7.814], [1.482, 7.792, 9.564], [3.244, 1.565, 8.384], [6.092, 9.52, 7.66], [1.981, 5.766, 11.536], [9.304, 9.105, 7.863], [6.905, 5.936, 5.857], [1.547, 9.244, 5.695], [5.449, 5.414, 8.107], [9.769, 4.477, 8.324], [0.288, 3.91, 7.224], [2.596, 6.413, 5.818], [9.022, 1.332, 12.404], [10.462, 9.365, 5.416], [8.541, 10.188, 10.228], [6.982, 0.121, 6.83], [7.164, 6.349, 12.779], [4.054, 4.72, 10.244], [2.14, 1.703, 5.706], [8.751, 3.891, 11.612], [5.796, 6.776, 12.115], [4.805, 9.402, 8.631], [7.857, 9.764, 5.762], [8.866, 3.307, 9.003], [10.131, 9.339, 14.119], [8.753, 5.523, 7.634], [1.642, 5.239, 5.22], [3.293, 2.834, 13.906], [5.622, 3.816, 5.956], [9.032, 7.354, 5.799], [8.516, 5.862, 6.07], [7.945, 0.68, 11.368], [4.952, 2.414, 6.304], [1.038, 1.245, 10.304], [9.152, 8.893, 6.228], [4.192, 6.049, 5.799], [2.104, 0.169, 5.154], [2.278, 7.878, 5.113], [9.487, 4.816, 5.209], [2.508, 1.77, 9.798], [1.289, 0.045, 11.358], [5.515, 5.344, 6.471], [2.284, 7.912, 8.196], [5.405, 9.555, 10.109], [2.138, 6.531, 7.373], [2.01, 1.713, 7.342], [9.155, 10.484, 8.747], [0.097, 7.966, 13.311], [9.82, 2.765, 12.275], [7.88, 3.397, 10.271], [3.814, 0.082, 8.222], [1.738, 9.137, 7.299], [10.458, 5.318, 9.536], [0.426, 2.511, 11.119], [5.786, 6.726, 10.456], [4.177, 0.135, 12.085], [5.44, 9.71, 11.707], [0.465, 4.179, 5.634], [3.65, 2.209, 5.357], [5.332, 8.307, 12.483], [7.253, 10.0, 21.842], [2.005, 2.989, 21.86], [7.464, 8.198, 17.693], [2.005, 9.993, 21.847], [4.449, 6.486, 21.908], [2.211, 8.058, 17.866], [5.878, 2.989, 20.368], [9.693, 2.993, 21.906], [7.253, 2.996, 21.836], [0.632, 9.994, 20.376], [9.694, 6.496, 21.899], [1.149, 9.933, 18.084], [9.398, 8.319, 17.037], [0.812, 1.222, 16.119], [2.801, 3.504, 15.344], [4.689, 2.778, 16.377], [7.211, 4.598, 17.751], [2.005, 6.496, 21.858], [4.449, 2.984, 21.903], [0.635, 2.995, 20.385], [1.95, 4.635, 17.768], [8.399, 3.102, 17.373], [10.018, 4.744, 20.09], [4.988, 9.999, 16.154], [2.041, 8.241, 19.896], [8.72, 0.213, 16.785], [6.354, 9.921, 18.157], [6.141, 1.222, 16.203], [7.29, 8.243, 19.891], [10.16, 6.501, 16.298], [10.016, 8.245, 20.084], [10.058, 6.732, 14.291], [2.044, 4.746, 19.903], [8.548, 8.244, 21.473], [3.297, 1.236, 21.481], [7.451, 1.375, 17.714], [0.785, 6.516, 18.213], [7.291, 4.751, 19.887], [1.978, 1.401, 17.766], [4.448, 9.986, 21.906], [8.342, 6.058, 16.934], [9.694, 9.994, 21.899], [8.544, 1.244, 21.47], [7.288, 1.244, 19.884], [1.357, 8.107, 15.99], [6.204, 6.596, 18.262], [10.017, 1.247, 20.086], [4.761, 1.237, 20.084], [3.713, 0.87, 16.896], [4.517, 5.863, 12.542], [4.767, 4.74, 20.093], [3.297, 8.236, 21.482], [5.974, 2.915, 18.246], [4.88, 6.613, 16.506], [8.545, 4.744, 21.473], [10.339, 9.928, 16.071], [5.879, 9.99, 20.373], [3.297, 6.207, 17.727], [4.745, 2.345, 14.386], [3.977, 8.601, 17.228], [2.041, 1.249, 19.896], [4.765, 8.238, 20.09], [3.585, 9.594, 14.685], [7.254, 6.495, 21.852], [0.621, 4.758, 16.259], [0.635, 6.494, 20.381], [5.884, 6.49, 20.378], [3.3, 4.737, 21.486], [2.478, 10.374, 12.901], [6.244, 8.22, 16.095], [1.744, 8.31, 13.268], [5.646, 4.699, 16.379], [0.788, 6.52, 10.514], [10.226, 3.474, 13.626], [0.778, 3.037, 15.148], [2.708, 8.05, 14.729], [6.818, 10.401, 12.197], [3.275, 3.14, 17.834], [0.806, 2.985, 18.331], [3.701, 6.715, 15.007], [8.934, 5.722, 12.684]]}, "structure_after_r2SCAN": {"cell_angstrom": [10.5, 10.5, 27.0], "elements": "Si O O Si O O O O O O O O O O Si O O O O Si O Si O Si O O O Si O O Si O Si Si O O O O O Si O O Si Si Si Si Si O O O O O O Si Si O O O Si Si Si Si O O O O O O Si Si O O O O Hf O O Hf Hf O O Hf O O O O O Hf Hf O O Hf Hf O O Hf O O O O O Hf O O O Hf Hf Hf O O Hf O O O Hf O O O O O O O O Hf O Hf Hf Hf Hf O O O O O O O O Hf Hf Hf Hf O O O Al O Mg Al O O O O Mg", "tags": "100111110011010010000000101011011001100100010100000110010011110011111001221221222221111112221121211121212221121212221122112211212111221212221111111111111", "positions_angstrom": [[5.39, 5.217, 9.678], [6.033, 1.217, 6.128], [3.886, 8.082, 8.444], [3.32, 4.958, 11.716], [2.007, 1.433, 13.64], [10.031, 7.072, 11.756], [0.018, 0.74, 9.086], [6.533, 4.156, 10.055], [4.447, 2.524, 7.855], [1.002, 2.716, 5.092], [3.059, 3.607, 12.604], [7.268, 1.764, 10.467], [8.086, 0.843, 7.814], [1.485, 7.752, 9.573], [3.244, 1.565, 8.384], [6.092, 9.52, 7.66], [1.944, 5.738, 11.574], [9.304, 9.105, 7.863], [6.905, 5.936, 5.857], [1.547, 9.244, 5.695], [5.449, 5.414, 8.107], [9.769, 4.477, 8.324], [0.288, 3.91, 7.224], [2.596, 6.413, 5.818], [8.978, 1.166, 12.337], [10.462, 9.365, 5.416], [8.52, 10.041, 10.196], [6.982, 0.121, 6.83], [7.132, 6.139, 12.804], [3.969, 4.653, 10.238], [2.14, 1.703, 5.706], [8.662, 3.707, 11.517], [5.798, 6.615, 12.11], [4.805, 9.402, 8.631], [7.857, 9.764, 5.762], [8.824, 3.286, 8.926], [9.786, 8.945, 14.074], [8.753, 5.523, 7.634], [1.642, 5.239, 5.22], [3.112, 2.647, 13.864], [5.622, 3.816, 5.956], [9.032, 7.354, 5.799], [8.516, 5.862, 6.07], [7.889, 0.53, 11.309], [4.952, 2.414, 6.304], [1.04, 1.17, 10.28], [9.152, 8.893, 6.228], [4.192, 6.049, 5.799], [2.104, 0.169, 5.154], [2.278, 7.878, 5.113], [9.487, 4.816, 5.209], [2.504, 1.727, 9.808], [1.282, -0.078, 11.29], [5.515, 5.344, 6.471], [2.284, 7.912, 8.196], [5.383, 9.487, 10.125], [2.138, 6.531, 7.373], [2.01, 1.713, 7.342], [9.134, 10.457, 8.737], [-0.127, 7.674, 13.222], [9.732, 2.608, 12.195], [7.804, 3.246, 10.158], [3.814, 0.082, 8.222], [1.738, 9.137, 7.299], [10.464, 5.237, 9.559], [0.414, 2.409, 11.121], [5.807, 6.569, 10.466], [4.089, -0.1, 12.159], [5.404, 9.569, 11.72], [0.465, 4.179, 5.634], [3.65, 2.209, 5.357], [5.383, 8.156, 12.484], [7.022, 9.393, 21.686], [1.774, 2.382, 21.704], [7.228, 7.59, 17.536], [1.774, 9.386, 21.692], [4.218, 5.879, 21.753], [1.981, 7.453, 17.716], [5.647, 2.382, 20.212], [9.462, 2.386, 21.75], [7.022, 2.389, 21.68], [0.402, 9.387, 20.22], [9.463, 5.889, 21.744], [0.909, 9.351, 17.968], [9.164, 7.739, 16.921], [0.634, 0.655, 15.962], [2.596, 3.16, 15.383], [4.47, 2.22, 16.309], [6.985, 4.041, 17.586], [1.774, 5.889, 21.702], [4.218, 2.377, 21.748], [0.404, 2.388, 20.229], [1.724, 4.03, 17.554], [8.149, 2.531, 17.226], [9.787, 4.137, 19.934], [4.799, 9.421, 16.07], [1.81, 7.634, 19.74], [8.516, -0.354, 16.756], [6.1, 9.326, 18.012], [5.92, 0.653, 16.05], [7.059, 7.636, 19.735], [9.928, 5.95, 16.128], [9.785, 7.638, 19.928], [9.943, 6.35, 14.142], [1.813, 4.139, 19.747], [8.317, 7.637, 21.317], [3.066, 0.629, 21.325], [7.213, 0.81, 17.572], [0.549, 5.923, 18.046], [7.06, 4.144, 19.731], [1.765, 0.816, 17.633], [4.217, 9.379, 21.75], [8.099, 5.502, 16.763], [9.463, 9.387, 21.743], [8.313, 0.637, 21.314], [7.057, 0.638, 19.728], [1.127, 7.622, 15.863], [5.958, 6.007, 18.115], [9.786, 0.64, 19.93], [4.53, 0.63, 19.929], [3.503, 0.309, 16.769], [4.493, 5.734, 12.534], [4.536, 4.133, 19.938], [3.066, 7.629, 21.326], [5.741, 2.344, 18.107], [4.617, 6.049, 16.336], [8.314, 4.137, 21.317], [10.121, 9.385, 16.009], [5.648, 9.383, 20.218], [3.057, 5.617, 17.577], [4.539, 2.064, 14.303], [3.749, 8.019, 17.121], [1.81, 0.642, 19.74], [4.534, 7.631, 19.935], [3.408, 9.13, 14.597], [7.024, 5.888, 21.696], [0.316, 4.187, 16.134], [0.404, 5.888, 20.226], [5.653, 5.883, 20.223], [3.069, 4.13, 21.33], [2.356, 10.138, 12.876], [6.011, 7.628, 15.945], [1.492, 8.114, 13.198], [5.413, 4.148, 16.257], [0.775, 6.459, 10.484], [10.081, 3.292, 13.57], [0.569, 2.499, 14.988], [2.469, 7.633, 14.582], [6.759, 10.315, 12.19], [3.048, 2.529, 17.774], [0.574, 2.392, 18.17], [3.384, 6.244, 14.893], [8.86, 5.46, 12.531]]}, "run_times": ["melt and quench of 2 cells with the learned potential PET-MAD, 64 runs (153 atoms): 1,910 to 5,342 s each on 4 vCPUs (AMD EPYC, Intel Xeon).", "r²SCAN relaxation, 128 runs (153 atoms): 105 to 599 s each on 16 vCPUs (AMD EPYC, Intel Xeon).", "HSE06 single point, 3 runs (153 atoms): 315 to 392 s each on 16 vCPUs (AMD EPYC)."]}